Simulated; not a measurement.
{"material": "A free film of rutile (P4₂/mnm) GeO2 with (101) faces, 6 layers of cations thick, in a 2×1 cell, at its crystal's own lattice, with 1 × (H2O taken up) on each face of the cell", "series": ["A free film of a compound in the phase rutile (P4₂/mnm) with (101) faces, 6 layers of cations thick, in a 2×1 cell, at its crystal's own lattice, with 1 × (H2O taken up) on each face of the cell. What changes is the compound.", "A free film of rutile (P4₂/mnm) GeO2 with (101) faces, 6 layers of cations thick, in a 2×1 cell, at its crystal's own lattice, with n × (H2O taken up) on each face of the cell. What changes is the number n.", "A free film of rutile (P4₂/mnm) GeO2 with (101) faces, 6 layers of cations thick, in a 2×1 cell, at its crystal's own lattice, with both faces ended alike. What changes is the ending."], "method": "Plane-wave PAW DFT in VASP 6.6.1, with static nuclei and a 600 eV cutoff, on a neutral periodic film of Ge24O50H4 with 14 Å of vacuum and a dipole correction. It was cut from the crystal's r²SCAN+rVV10 structure (indexed on a cell of 4.404, 4.404 and 2.875 Å at 90.0°, 90.0° and 90.0°), with a face of 8.808 × 5.259 Å at 90.0°. Energies are on a 1×3 k-mesh that is shifted off Γ. Levels are on a 2×4 one with Γ, which can miss a band's edge, and so are HSE06's energies, as differences from r²SCAN+rVV10's. One-shot HSE06 is HSE06's energy and levels on r²SCAN+rVV10's orbitals, without self-consistency. There is no vibrational energy, substrate or electrode. The learned potential PET-MAD, with an electrostatic term of ours, relaxed 453 arrangements of a face on 1 cut of the crystal, with the inside held, and then 48 whole films. It also relaxed 3 starts made from the forms that like films take at another thickness or strain, in a smaller cell or in a like compound. With steps from PET-MAD, r²SCAN+rVV10 relaxed 3 structures, and this is the lowest that keeps the phase. The others ended +0.01 and +0.05 eV from it. No larger cell was searched, and no other phase unless this film or a like one fell into it. Its cations were cut only as they can be in the face's smallest cell. Every atom was free, with no symmetry. The other functionals' values are single points on that structure and on its crystal's. By our own marks, a film keeps its phase if at most a twentieth of its middle layers' bonds break, as few are new, and as vectors they lie within 0.35 Å of the crystal's on average. A bond that moves by over 1.2 Å counts as broken.", "known_errors": ["r²SCAN+rVV10's adsorption energies of water, with no vibrations, against 10 heats measured on oxides' powders: 39% off on average (our mark is 25%), and 10 are too large in size; the changes between them are 59% off (mark 50%), and 26 of 33 go the right way. This missed our marks.", "r²SCAN+rVV10's adsorption energies of water and ammonia, with no vibrations, against 6 from thermal desorption off single faces of TiO2 and MgO: 24% off on average (our mark is 25%), and 5 are too large in size; the changes between them are 40% off (mark 50%), and 6 of 6 go the right way. This met our marks.", "r²SCAN+rVV10's surface energies with water, against 7 measured on powders: 62% off on average (our mark is 25%), and 0 are too large in size; the changes between them are 92% off (mark 50%), and 13 of 17 go the right way. This missed our marks.", "The crystals' ionisation energies in HSE06, one-shot or self-consistent, against 9 from photoemission on oxides and GaN: 7% off on average (our mark is 10%), and 3 are too large in size; the changes between them are 71% off (mark 50%), and 24 of 27 go the right way. This missed our marks.", "A search with twice the effort, from another seed, found a lower form, by over 0.02 J/m², in 3 of 34 films with an ending or moved ions that keep their phase. The largest gain was 0.09 J/m², or 8% of their mean surface energy.", "The records give the forms so found, but a film with no such start may have missed as much.", "With hydrogen on the faces, the levels depend on which of several nearly tied arrangements is lowest. In 33 of our first 94 watered films with several forms, those within 0.1 eV of each other differed by over 0.5 eV in the vacuum's step, and by up to 1.9 eV, or 30% of an ionisation energy.", "In PBEsol, Quantum ESPRESSO's energies for each area differ from VASP's by 1.1% on average, in 82 of our bare films.", "On average over the 15 of our bare GeO2 films that had both, one-shot HSE06 differs from self-consistent HSE06 by 0.5% in the energy for each area, +0.01 eV (+0.1%) in the ionisation energy and -0.02 eV (-0.6%) in the gap."], "thickness_at_the_crystal's_density_nm": 1.44, "r²SCAN+rVV10_phase": "Of the 72 bonds that its middle has as cut, it has broken 0, and it has made 0 new. As vectors they lie 0.03 Å from the crystal's. The coordination there is 6.0. So it keeps its phase.", "energies": {"about": "The film's energy over that of its crystal and the gases, for the area of its two faces, so it's their mean. The cell takes up 2 H2O, as free molecules at 0 K.", "surface_energy_J_per_m2": {"r²SCAN+rVV10": 1.446, "r²SCAN": 1.235, "PBEsol": 1.089, "LDA": 1.251, "one-shot HSE06": 1.16, "spread_as_percent_of_the_main_value": 25}, "the_compound's_usual_phase": "rutile (P4₂/mnm)", "the_film's_energy_over_that_phase's_crystal_and_the_gases_meV_per_cation": {"r²SCAN+rVV10": 348.3, "r²SCAN": 297.5, "PBEsol": 262.3, "LDA": 301.4, "one-shot HSE06": 279.5}, "coverage": "2.16 × (H2O taken up) per nm²", "energy_of_the_change_from_the_bare_film_eV": {"for": "each (H2O taken up)", "r²SCAN+rVV10": -1.789, "r²SCAN": -1.609, "PBEsol": -1.5, "LDA": -2.004, "one-shot HSE06": -1.279, "methods_agree_on_the_sign": "yes"}}, "r²SCAN+rVV10_stress": {"about": "The film's stress beyond its crystal's, as the mean of its two faces. It's positive where a face would shrink, and x is along the cell's first axis.", "surface_stress_N_per_m": {"xx": 1.15, "yy": 2.37, "xy": 0.0}}, "levels_eV": {"the_top's_vacuum_over_the_bottom's": {"r²SCAN+rVV10": 0.0, "r²SCAN": 0.0, "PBEsol": 0.0, "LDA": 0.0}, "about_the_edges": "Against the vacuum beside each face. The film's own edges are its last filled and first empty levels, wherever in the film they lie. The crystal's edges are those of the bulk, placed by the mean potential at the middle layers' cations, so they leave out surface states and confinement.", "the_film's_own_edges": {"r²SCAN+rVV10": {"top": {"ionisation_energy": 7.8, "electron_affinity": 5.66}, "bottom": {"ionisation_energy": 7.8, "electron_affinity": 5.66}, "gap": 2.14}, "one-shot HSE06": {"top": {"ionisation_energy": 8.7, "electron_affinity": 5.35}, "bottom": {"ionisation_energy": 8.7, "electron_affinity": 5.35}, "gap": 3.35}}, "the_crystal's_edges": {"r²SCAN+rVV10": {"top": {"ionisation_energy": 7.86, "electron_affinity": 5.39}, "bottom": {"ionisation_energy": 7.86, "electron_affinity": 5.39}, "gap": 2.46}, "one-shot HSE06": {"top": {"ionisation_energy": 8.75, "electron_affinity": 5.07}, "bottom": {"ionisation_energy": 8.75, "electron_affinity": 5.07}, "gap": 3.68}}, "change_in_the_crystal's_ionisation_energy_from_the_bare_film_as_the_faces'_mean": {"r²SCAN+rVV10": 0.11, "one-shot HSE06": 0.1, "methods_agree_on_the_sign": "yes"}}, "r²SCAN+rVV10_structure": {"about": "Coordinations are Hoppe's effective ones, with their weighted bond lengths. An anion's charge is Bader's, with its hydrogens'. A face's anions are those down to 1.2 Å under its outer layer of cations.", "space_group_within_0.05_A": "P1", "its_cut_leaves_two_like_faces": true, "the_crystal": {"coordination": 6.0, "bond_A": 1.887, "bader_charge_e": 2.59, "anions": ["8 O on 3 cations at 1.89 Å, -1.30 e"]}, "layers_of_cations_from_the_top": {"coordination": [4.8, 6.0, 6.0, 6.0, 6.0, 4.8], "bond_A": [1.857, 1.887, 1.888, 1.888, 1.887, 1.857], "bader_charge_e": [2.49, 2.59, 2.59, 2.59, 2.59, 2.49]}, "spacings_between_them_A": [2.386, 2.418, 2.404, 2.418, 2.386], "their_changes_from_the_crystal's_percent": [-0.9, 0.4, -0.1, 0.5, -0.9], "each_face's_anions_and_any_foreign_ones_inside": {"top": ["3 O on 2 cations at 1.81 Å, -1.23 e", "4 O on 3 cations at 1.95 Å, -1.26 e", "1 OH on 1 cation at 1.77 Å, -0.59 e", "1 OH on 2 cations at 1.93 Å, -0.60 e"], "bottom": ["3 O on 2 cations at 1.81 Å, -1.23 e", "4 O on 3 cations at 1.95 Å, -1.26 e", "1 OH on 1 cation at 1.77 Å, -0.59 e", "1 OH on 2 cations at 1.93 Å, -0.61 e"]}, "cell_A": [[8.808, 0.0, 0.0], [0.0, 5.259, 0.0], [0.0, 0.0, 29.5]], "fractional_positions": {"O": "0.4110 0.9938 0.7621; 0.6684 0.7518 0.7325; 0.6263 0.2623 0.7313; 0.0914 0.2716 0.7309; 0.1520 0.7671 0.7301; 0.4022 0.6916 0.6821; 0.8519 0.2079 0.6803; 0.3413 0.2097 0.6803; 0.9083 0.7098 0.6799; 0.5963 0.9720 0.6504; 0.6523 0.4736 0.6459; 0.1477 0.4772 0.6442; 0.0995 0.9756 0.6441; 0.8444 0.9003 0.5979; 0.3486 0.9033 0.5976; 0.4034 0.4064 0.5975; 0.9003 0.4009 0.5971; 0.6511 0.1734 0.5667; 0.5957 0.6780 0.5663; 0.1556 0.1778 0.5654; 0.0946 0.6779 0.5647; 0.9027 0.1015 0.5163; 0.4029 0.1052 0.5162; 0.8450 0.6036 0.5161; 0.3472 0.6050 0.5157; 0.5962 0.3775 0.4843; 0.0960 0.3762 0.4839; 0.6516 0.8786 0.4838; 0.1540 0.8769 0.4837; 0.8445 0.3025 0.4353; 0.9057 0.8027 0.4346; 0.3459 0.3039 0.4337; 0.4011 0.8084 0.4334; 0.6503 0.5801 0.4030; 0.1536 0.5749 0.4024; 0.5945 0.0810 0.4023; 0.0987 0.0777 0.4023; 0.8496 0.0054 0.3559; 0.8977 0.5039 0.3558; 0.4024 0.5079 0.3541; 0.3466 0.0096 0.3496; 0.6583 0.2714 0.3201; 0.6021 0.7735 0.3198; 0.0913 0.7713 0.3196; 0.1523 0.2897 0.3179; 0.9020 0.2139 0.2698; 0.8412 0.7095 0.2690; 0.3768 0.7198 0.2687; 0.4186 0.2305 0.2674; 0.1613 0.9876 0.2379", "H": "0.3060 0.9420 0.7567; 0.5667 0.3378 0.7554; 0.3171 0.6441 0.2446; 0.0563 0.0393 0.2433", "Ge": "0.5154 0.9585 0.7114; 0.0285 0.9969 0.7014; 0.2232 0.4879 0.7014; 0.7464 0.5056 0.7001; 0.4955 0.6925 0.6241; 0.7494 0.1823 0.6235; 0.2569 0.1912 0.6224; 0.9965 0.6890 0.6209; 0.5012 0.3925 0.5410; 0.7467 0.8897 0.5408; 0.9998 0.3877 0.5407; 0.2494 0.8910 0.5405; 0.9994 0.0891 0.4594; 0.7501 0.5931 0.4593; 0.4968 0.0926 0.4593; 0.2510 0.5889 0.4589; 0.7466 0.2920 0.3791; 0.0071 0.7898 0.3775; 0.4994 0.7991 0.3766; 0.2456 0.2889 0.3759; 0.4966 0.4763 0.2999; 0.7785 0.9842 0.2986; 0.9731 0.4933 0.2985; 0.2658 0.0235 0.2886"}}, "run_times": ["a crystal's r²SCAN+rVV10 relaxation in VASP, with steps from PET-MAD (6 atoms): 347 s on 16 vCPUs (AMD EPYC).", "a search of the faces with the learned potential PET-MAD, 5 runs (36 to 78 atoms): 97 to 506 s each on 16 vCPUs (AMD EPYC, Intel Xeon).", "a film's r²SCAN+rVV10 relaxation in VASP, with steps from PET-MAD, 3 runs (36 atoms): 451 to 1,092 s each on 16 vCPUs (Intel Xeon).", "a film's r²SCAN+rVV10 relaxation in VASP, with steps from PET-MAD, 3 runs (78 atoms): 947 to 1,989 s each on 32 vCPUs (AMD EPYC, Intel Xeon).", "relaxations with the learned potential PET-MAD, 3 runs (36 to 78 atoms): 37 to 63 s each on 8 vCPUs (AMD EPYC, Intel Xeon).", "a film's single points in VASP, in r²SCAN+rVV10, r²SCAN, PBEsol and the LDA, with Bader's charges by critic2 (78 atoms): 1,720 s on 32 vCPUs (AMD EPYC).", "a film's one-shot HSE06 single point in VASP, after one in r²SCAN+rVV10 (78 atoms): 1,938 s on 32 vCPUs (Intel Xeon).", "a crystal's single points in VASP, in r²SCAN+rVV10, r²SCAN, PBEsol and the LDA, with Bader's charges by critic2, 2 runs (6 to 12 atoms): 152 to 303 s each on 8 vCPUs (AMD EPYC, Intel Xeon).", "a crystal's one-shot HSE06 single point in VASP, after one in r²SCAN+rVV10, 3 runs (6 to 12 atoms): 217 to 763 s each on 16 vCPUs (AMD EPYC, Intel Xeon).", "a crystal's single points in VASP, in r²SCAN+rVV10, r²SCAN, PBEsol and the LDA, with Bader's charges by critic2 (6 atoms): 267 s on 16 vCPUs (AMD EPYC).", "a film's single points in VASP, in r²SCAN+rVV10, r²SCAN, PBEsol and the LDA, with Bader's charges by critic2 (36 atoms): 723 s on 16 vCPUs (Intel Xeon).", "a film's one-shot HSE06 single point in VASP, after one in r²SCAN+rVV10 (36 atoms): 1,632 s on 16 vCPUs (AMD EPYC).", "a molecule's r²SCAN+rVV10 relaxation in VASP, and its single points in the other functionals (3 atoms): 457 s on 16 vCPUs (AMD EPYC)."]}